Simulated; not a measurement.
{"formula": "BaClF", "space_group": "P4/nmm", "property": "the bulk modulus, at the volume where the RPA's energy is least", "method": {"name": "the RPA on the bulk modulus, starting from the crystal as relaxed in r²SCAN", "program": "VASP 6.6.1; our DFT code", "by_quantity": ["bulk modulus: RPA"], "in_general": "Exact exchange plus correlation in the random-phase approximation (RPA), on r²SCAN's orbitals, at five volumes, without vibrations. The ground state's own method gives the curve's shape. Against measurements listed by Goldzak et al. (2022) and Levämäki et al. (2014), it missed on average by 2% for seven simple insulators, 4% for ten nonmagnetic transition metals and 7% for five soft metals. r²SCAN missed by 3, 8 and 6%. VASP gives the exchange and correlation energies, or our DFT code for a soft metal, and in a check the other repeats them. Our own scripts choose the cells, combine and extrapolate the runs, and fit the curve.", "caveats": ["The error is judged from the energies' scatter and their changes with the settings, and from the error of the volume, on which a modulus depends steeply. It leaves out the RPA's own error."]}, "notes": ["VASP calculated the energy by the RPA, with exact exchange, on r²SCAN's orbitals, at 19.17, 21.19, 23.42, 25.88 and 28.61 Å³ per atom. The cell's shape changes as it does under a slight pressure in r²SCAN. At each volume, r²SCAN relaxed the atoms.", "The error is judged from the energies' scatter and their changes with the settings, and from the error of the volume, on which a modulus depends steeply. It leaves out the RPA's own error. The calculations went as far as 32 k-points."], "structure": {"origin_choice": 2, "cell": {"a": 4.405, "c": 7.242}, "sites": [["Ba", "2c", 0.25, 0.25, 0.2039], ["Cl", "2c", 0.25, 0.25, 0.6495], ["F", "2a", 0.75, 0.25, 0]], "relaxed_in": "r²SCAN", "starting_structure": "a measured one from the Crystallography Open Database"}, "values": {"bulk_modulus_by_the_RPA_in_GPa": 52}, "notes_on_the_results": {"notes": ["Bulk modulus by the RPA: 52 ± 4 GPa, at zero pressure and without vibrations. That is at 22.96 Å³ per atom, where its energy is least.", "From the same cells r²SCAN gives 47 GPa, at its own 23.42 Å³ per atom, and 52 at the RPA's volume.", "At those volumes the RPA's energy lies 143, 28, 0, 45 and 134 meV per atom above the lowest of them, and r²SCAN's figures are 165, 37, 0, 31 and 107.", "r²SCAN's curve is scaled and tilted to fit the RPA's energies, which scatter about it by 1.8 meV per atom. The symmetry is kept, so nothing here tests whether the crystal is stable."], "on_the_method": {"uncertainty_of_the_calculation": {"bulk modulus": "3.9 GPa"}}}, "run_times": {"this_calculation": ["Our DFT code, r²SCAN relaxation in a fixed cell, 7 runs (6 atoms, 294 k-points): from 8 s (1 step) to 38 s (5 steps) on 4 vCPUs, summing to 2.4 min."]}}